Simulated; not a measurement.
{"formula": "Rb4OsO4", "space_group": "C2/m", "property": "relaxed structure and formation energy", "method": {"name": "r²SCAN", "program": "dft", "known_error": "On oxides and halides in our tests, it missed measured formation enthalpies by 0.07 eV per atom and volumes by 1% on average. Its competing phases and elements may have used any of our builds. Put on one zero, their energies agreed within 0.13 meV per atom in nine of ten, but about one magnetic run in fifty ended in another state."}, "notes": ["A learned potential took the relaxation's first steps, and DFT finished it. No distortion of lower symmetry was looked for, except any that an order of spins or orbitals brings, so the crystal may be unstable against one.", "The values with spin–orbit coupling rest on a further run, with no atom moved and the spins started along c. All the others leave it out.", "The hull is built from a list of measured and predicted phases of these elements, in the same method. Most of those were relaxed by a learned potential and then loosely by DFT, which in a few left the potential's cell as it was.", "In our tests the cohesive energies of 22 transition metals missed by 0.4 eV per atom on average, and a compound carries its elements' errors in proportion.", "A label such as Rb1 counts that element's sites, in the structure's order.", "The formation energy is relative to bcc Rb, hcp Os and O₂ molecules.", "Its gap is called direct or indirect in the zone of the magnetic cell, which is twice as large as the crystal's primitive cell and folds its bands.", "The magnetic orders were compared without spin–orbit coupling, which is strong on Os, and can change which is lowest.", "r²SCAN can choose the wrong magnetic order, or give one to a crystal that really has none."], "caution": "Some of these results are doubtful; see the notes after them.", "structure": {"cell": {"a": 9.755, "b": 6.486, "c": 6.407, "beta": 107.14}, "sites": [["Rb", "4i", 0.1909, 0, 0.5871], ["Rb", "4i", 0.3778, 0, 0.1424], ["Os", "2a", 0, 0, 0], ["O", "8j", 0.1047, 0.2063, 0.1912]], "relaxed_in": "r²SCAN", "before_relaxation": {"source": "a calculated one, made by putting other elements into a structure from the Materials Project or the Crystallography Open Database and relaxing it with the learned potential PET-OMat", "space_group": "C2/m", "cell": {"a": 10.068, "b": 6.572, "c": 6.442, "beta": 107.91}, "sites": [["Rb", "4i", 0.1897, 0, 0.5884], ["Rb", "4i", 0.3786, 0, 0.1462], ["Os", "2a", 0, 0, 0], ["O", "8j", 0.1081, 0.2061, 0.1883]]}}, "values": {"formation_energy_eV_per_atom": -1.413, "energy_above_hull_meV_per_atom": 0, "cohesive_energy_eV_per_atom": 3.91, "band_gap_eV": 0.92, "gap_is_direct": false, "least_direct_gap_eV": 0.97, "density_g_per_cm3": 5.11, "volume_Å3_per_atom": 21.52, "magnetic_order": "antiferromagnetic", "kind_of_order_is_decided_in_this_method": true, "net_moment_μB_per_formula_unit": 0.0, "formation_energy_with_spin_orbit_eV_per_atom": -1.411, "band_gap_with_spin_orbit_eV": 0.83, "dimensions_of_bonding": 3, "is_polar": false, "nearest_neighbours_Å": {"Os–O": 1.9, "Rb–O": 2.77}, "neighbours": {"Rb1": "4 O (2 at 2.77 and 2 at 2.82 Å) [RbO₄, all to one side, with angles of 58, 85, 97 and 140°]", "Rb2": "6 O (2 at 2.87, 2 at 2.91 and 2 at 3.08 Å)", "Os": "4 O at 1.90 Å [OsO₄ square]", "O": "1 Os at 1.90 Å and 5 Rb at 2.77 to 3.08 Å"}, "shortest_distances_of_other_pairs_Å": {"Rb–Rb": 3.4, "Rb–Os": 3.53}, "lowest_mixture_of_other_formulas": [{"formula": "Rb4OsO5", "space_group": "P-1", "share_of_atoms": 0.741, "formation_energy_eV_per_atom": -1.523, "structure_is_by_analogy": true}, {"formula": "Rb2O", "space_group": "Fm-3m", "share_of_atoms": 0.222, "formation_energy_eV_per_atom": -1.059, "structure_is_from": "the Materials Project"}, {"formula": "Os", "share_of_atoms": 0.037}], "energy_above_that_mixture_meV_per_atom": -49}, "notes_on_the_results": {"notes": ["Another structure of this formula, one from Alexandria in space group I4/m, lies 2 meV per atom below the crystal, which counts as a tie, and its volume is about 3% smaller.", "Without a U, the gap in r²SCAN of a compound with moments on an open d shell can be several times too narrow."]}, "run_times": {"relaxation_and_ground_state": ["r²SCAN single point, 11 runs: from 7 s (9 atoms, 48 k-points, spin-polarised) to 32 s (18 atoms, 36 k-points, spin-polarised, light settings) on 4 vCPUs, summing to 3.6 min.", "r²SCAN single point, 3 runs (18 atoms, spin-polarised): from 11 s (36 k-points, light settings) to 27 s (48 k-points, light settings) on 16 vCPUs (Intel Xeon), summing to 56 s.", "r²SCAN relaxation (9 atoms, 100 k-points, spin-polarised, 5 steps): 21 s on 4 vCPUs (Intel Xeon 6975P-C).", "r²SCAN single point with band energies (18 atoms, 96 k-points, bands at 186 k-points, spin-polarised): 43 s on 16 vCPUs (Intel Xeon 6975P-C).", "r²SCAN single point with band energies (18 atoms, 96 k-points, bands at 16 k-points, spin-polarised): 3 s on one H100 GPU.", "r²SCAN single point with band energies (18 atoms, 40 k-points, bands at 15 k-points, spin-polarised): 27 s on 4 vCPUs (AMD EPYC).", "r²SCAN+SOC single point with band energies (18 atoms, 40 k-points, bands at 15 k-points): 54 s on 16 vCPUs (AMD EPYC).", "Together these used 59 vCPU-minutes and 3 s of an H100."]}}